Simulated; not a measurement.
{"formula": "ThTe2Cl2", "space_group": "C2/m", "property": "Bader charges", "method": {"name": "r²SCAN+rVV10, with Bader's analysis of the density", "program": "our DFT code", "known_error": "In our tests on over 100 crystals, our DFT code's and VASP's mean charges of an element differed by 0.01 e in the median, and by about 0.3 e at most, in perchlorates, where our DFT code's match a calculation with all the electrons."}, "notes": ["A Bader charge is not an oxidation state: in a salt it's usually smaller, and in an alloy it also counts how the atoms share the space.", "Our own script averages the atoms' charges, and gives any maximum of the density on a bond between two like atoms of a non-metal or metalloid to those atoms.", "Electrons between the atoms, as in an electride, count as an atom's unless the density has a maximum there.", "The values leave out spin–orbit coupling."], "caution": "The crystal's structure or ground state is in some doubt; see the notes after the results.", "values": {"mean_charges_e": {"Th": 2.3, "Te": -0.45, "Cl": -0.7}, "mean_basin_volumes_Å3": {"Th": 21.1, "Te": 38.5, "Cl": 30.2}}, "structure": {"cell": {"a": 7.052, "b": 13.891, "c": 7.117, "beta": 114.04}, "sites": [["Th", "4g", 0, 0.1512, 0], ["Te", "4i", 0.1374, 0, 0.3767], ["Te", "4i", 0.379, 0, 0.1357], ["Cl", "8j", 0.2061, 0.2188, 0.7546]], "relaxed_in": "r²SCAN+rVV10", "starting_structure": "a calculated one, made by putting other elements into a structure from the Materials Project or the Crystallography Open Database and relaxing it with the learned potential PET-OMat"}, "ground_state": {"method": "r²SCAN+rVV10", "program": "our DFT code", "energy_above_hull_meV_per_atom": 44, "magnetic_order": "none"}, "notes_on_the_results": {"notes": ["The remaining notes are on the crystal's structure and ground state.", "The crystal's strongest bonds, judged by their lengths, formed layers before its relaxation, and now form a three-dimensional network."]}, "run_times": {"this_property": ["Our DFT code, r²SCAN+rVV10 single point with Bader charges (10 atoms, 7×7×7 k-mesh): 18 s on 16 vCPUs (AMD EPYC)."]}}